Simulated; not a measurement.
{"step": "CH3N(CH)CH3* → CH3N(CH)CH2* + H*", "face": "Ir(111)", "about": "Part of a network of reactions for the thermal atomic layer deposition of Ir on itself. The slab was cut from the crystal at rev-vdW-DF2's lattice (a = 3.859 Å), and is 11.1 Å thick, with its lowest 67% of atoms held. In rev-vdW-DF2's tests of this slab with Cl, CO and an adatom, a finer k-mesh than the energies' moved an energy of adsorption by up to 0.02 eV (1.0%), a wider cell (where the site was the same) by 0.05 eV (2.3%), and more held layers by 0.06 eV (2.9%), where the percentages are of those energies' mean size.", "method": "Plane-wave PAW DFT in our DFT code. rev-vdW-DF2 made the structures and vibrations, from starts that learned potentials proposed, and r²SCAN+rVV10, optB88-vdW and RPBE are single points on those structures. optB88-vdW is close kin to rev-vdW-DF2, so their agreement shows little, and RPBE has no dispersion, so it binds large fragments too weakly. A star marks what is adsorbed. Each fragment is alone in its cell on a clean face, where a film that grows is crowded and rough. Energies are electronic, with no zero-point energy unless they say so. The slab is Ir96, with its lowest 64 atoms held, in a cell of 1.03 nm² by 30 Å, with a dipole correction. Its k-mesh is 2×2 shifted for structures and 3×3 shifted for energies, which are extrapolated from a Gaussian smearing of 0.2 eV. Each energy had a search for lower electronic states. rev-vdW-DF2's also tested for a magnet, and the other methods have spin only where it found one. Wavenumbers are with the slab held still, so by the reduced mass the stretch of a bond to one of its atoms is too low, by up to about half where that atom is much the lighter. Reactants and products are each at their lowest found, and apart, from runs that aren't among those timed here. Atoms count as bonded within 1.22 times the sum of their covalent radii plus 0.1 Å, and hollows of different stacking aren't told apart.", "search": "The learned potential PET-MAD began 18 scans and 40 guesses with the bonds half made, and refined the lowest, which it also tried at 24 other places. Another learned potential climbed from 32 copies of the lowest tops. DFT tried 3 of the lowest paths, and a lower one may exist. Moves between sites and conformers are taken to be faster than the step. One calculator jumped between all these structures, which is the likely cause of any warning on its trajectory's energy.", "known_errors": ["Against 15 barriers of small molecules on Ru, Rh, Ir and NiAl, derived from measurements (three are those of functionals that match molecular beams, one of them RPBE), the mean absolute error was 0.41 eV (46% of the mean size) in rev-vdW-DF2, 0.50 (55%) in r²SCAN+rVV10, 0.35 (39%) in optB88-vdW and 0.16 (18%) in RPBE. On average rev-vdW-DF2 put the 7 from the gas 0.56 eV (77%) too low, the 5 splittings on the surface 0.29 eV (31%) too low and the 3 recombinations 0.28 eV (22%) too high. In rev-vdW-DF2, 29 differences between them of over 0.2 eV (0.87 on average) were 58% off, and 86% had the right sign. So rev-vdW-DF2 missed our pass mark (0.2 eV and 25%, with differences under 50% off and 85% right in sign). RPBE met it. Trends between faces are barely tested. No measured case had a halogen, a precursor or a large ligand, or was on Mo or a silicide.", "A random 162 steps were searched again on PET-MAD alone, about three times as hard and from another seed. In rev-vdW-DF2 its top was over 0.1 eV lower (about 14% of a typical barrier) in 24, and that much higher in 11. Only 10 of the lower ones were converged saddles that lead to the products, and those were at most 0.5 eV lower.", "As a test of the program alone, VASP made r²SCAN+rVV10 single points on the same structures for 1099 steps of smaller fragments without spin. Its barriers differed from our DFT code's by a mean 0.004 eV (0.6% of their mean size), and by at most 0.03."], "outcome": "The top is a saddle that was converged on DFT's forces, with a negative curvature along its mode. DFT relaxations from its two sides gave the structures before and after it. Those could stop at 0.05 eV/Å, so either may be a shelf and no true minimum.", "top_above_the_reactants_eV": {"rev-vdW-DF2": 0.86, "r²SCAN+rVV10": 0.82, "optB88-vdW": 0.96, "RPBE": 0.98, "range": "0.16 eV, 18% of their mean size (0.14 eV without RPBE)"}, "reaction_energy_eV": {"rev-vdW-DF2": -0.13, "r²SCAN+rVV10": -0.2, "optB88-vdW": -0.07, "RPBE": -0.02, "range": "0.18 eV, 171% of their mean size (0.13 eV without RPBE)", "signs": "too near zero to tell"}, "rates": {"about": "By transition-state theory, at kT/h over the highest in free energy of the top and the two sides, with no tunnelling, diffusion or count of equivalent paths. Where two fragments meet, a constant is per site, and is to be multiplied by both coverages. The adsorbate's atoms vibrate harmonically on a rigid slab, with imaginary modes and those under 50 cm⁻¹ raised to that, which understates the entropy of what is loosely bound.", "°C": [200, 300, 400], "forward": {"rev-vdW-DF2_zero_point_change_to_the_top_eV": -0.15, "rev-vdW-DF2_prefactor_over_the_top_at_300_°C_per_s": "5.1e+12", "log10_rate_constant_per_s": {"rev-vdW-DF2": [5.1, 6.5, 7.5], "r²SCAN+rVV10": [5.5, 6.8, 7.7], "optB88-vdW": [4.0, 5.6, 6.7], "RPBE": [3.8, 5.4, 6.5], "range": [1.7, 1.4, 1.2], "range_without_RPBE": [1.5, 1.2, 1.0]}}, "backward": {"rev-vdW-DF2_zero_point_change_to_the_top_eV": -0.03, "rev-vdW-DF2_prefactor_over_the_top_at_300_°C_per_s": "8.6e+12", "log10_rate_constant_per_s": {"rev-vdW-DF2": [2.7, 4.5, 5.8], "r²SCAN+rVV10": [2.3, 4.2, 5.5], "optB88-vdW": [2.2, 4.1, 5.4], "RPBE": [2.5, 4.4, 5.7], "range": [0.5, 0.4, 0.4], "range_without_RPBE": [0.5, 0.4, 0.4]}}}, "in_rev-vdW-DF2": {"apart": {"CH3N(CH)CH3*": "C to 2 Ir; N to 1 Ir", "CH3N(CH)CH2*": "C to 2 Ir; N to 1 Ir; C to 1 Ir", "H*": "H to 1 Ir"}, "along_the_path": {"before": {"eV_against_the_top_on_the_structures_mesh": -0.85, "parting_C4–H7_Å": 1.1, "bonded": "C to 2 Ir; N to 1 Ir"}, "top": {"eV_against_the_top_on_the_structures_mesh": 0.0, "parting_C4–H7_Å": 1.42, "bonded": "C to 2 Ir; N to 1 Ir; C to 1 Ir; H to 1 Ir"}, "after": {"eV_against_the_top_on_the_structures_mesh": -0.91, "parting_C4–H7_Å": 2.71, "bonded": "C to 2 Ir; N to 1 Ir; C to 1 Ir; H to 3 Ir"}}, "at_the_top": {"bonds_to_the_slab_Å": {"C1–Ir(s)": [2.04, 2.12], "N3–Ir(s)": [2.11], "C4–Ir(s)": [2.31], "H7–Ir(s)": [1.66]}, "own_bonds_Å": {"C1–N3": 1.5, "N3–C4": 1.49, "N3–C8": 1.48}, "bader_charge_e": -0.1, "bader_charges_e": {"C1": -0.01, "N3": -0.9, "C4": 0.17, "C8": 0.29}, "work_function_eV": {"clean": 5.75, "with_it": 4.44}, "d_band_centre_of_the_bonded_atoms_when_clean_eV": -2.13, "largest_move_of_a_slab_atom_Å": 0.16, "wavenumbers_cm-1": "781i 160 167 210 255 271 311 370 423 531 627 650 727 785 831 902 1022 1095 1131 1171 1203 1228 1378 1398 1424 1430 1983 2876 2923 2935 3011 3038 3042", "structure_Å": "C1 0.00 0.00 1.63; H2 0.52 -0.38 2.52; N3 -1.15 0.89 1.98; C4 -0.76 2.30 2.28; H5 -1.64 2.87 2.59; H6 -0.02 2.29 3.11; H7 0.28 3.02 1.63; C8 -2.00 0.35 3.06; H9 -2.92 0.94 3.13; H10 -1.45 0.37 4.02; H11 -2.26 -0.69 2.80; Ir(s) -0.44 -1.46 0.16; Ir(s) 1.00 0.80 0.04; Ir(s) -1.88 0.87 0.00; Ir(s) -0.46 3.18 0.16"}}, "run_times": ["a search for a fragment's poses with the learned potential PET-MAD (107 atoms): 543 s on 16 vCPUs (AMD EPYC).", "a search for a step's saddles with the learned potential PET-MAD (107 atoms): 1,049 s on 16 vCPUs (Intel Xeon).", "rev-vdW-DF2 search for a saddle and its ends in our DFT code, with the learned potential PET-MAD choosing the steps (107 atoms): 1,184 s on 16 vCPUs (AMD EPYC).", "rev-vdW-DF2 relaxation of a slab in our DFT code (96 atoms): 58 s on 16 vCPUs (AMD EPYC).", "rev-vdW-DF2 single point on a slab in our DFT code, with a search for lower electronic states, 3 runs (96 to 107 atoms): 37 to 548 s each on 16 vCPUs (AMD EPYC).", "r²SCAN+rVV10 single point on a slab in our DFT code, with a search for lower electronic states, 2 runs (96 to 107 atoms): 276 to 322 s each on 16 vCPUs (AMD EPYC).", "optB88-vdW single point on a slab in our DFT code, with a search for lower electronic states, 2 runs (96 to 107 atoms): 70 to 116 s each on 16 vCPUs (AMD EPYC).", "RPBE single point on a slab in our DFT code, with a search for lower electronic states, 2 runs (96 to 107 atoms): 52 to 231 s each on 16 vCPUs (AMD EPYC, Intel Xeon).", "searches for saddles and their ends with a learned potential, and not DFT (107 atoms): 7 s on one shared H100.", "rev-vdW-DF2 force constants of an adsorbate by finite differences in our DFT code, 2 runs (107 atoms): 1,110 to 2,047 s each on 16 vCPUs (AMD EPYC, Intel Xeon)."]}